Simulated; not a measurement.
{"formula": "CdCoPuO6", "space_group": "P-31c", "property": "magnetic ordering temperature, exchange couplings and magnons", "method": {"name": "r²SCAN+U (U = 2.3 eV on Co and 1 eV on Pu) fit to collinear orders' energies, with a classical Monte Carlo", "program": "The DFT code and UppASD 6.0.2", "known_error": "Our tests had too few crystals with such spins to give its error."}, "notes": ["These values belong to the calculated collinear order, which may well not be the real one, and another order would have others.", "The couplings are from the energies of collinear orders, with the relaxed crystal held. 10 runs were made, in cells of up to 36 atoms. The k-meshes have 24 to 48 points.", "The Curie–Weiss temperature is much rougher than an ordering temperature, and can have the wrong sign where couplings compete.", "With the same couplings, quantum spins S would have mean-field and Curie–Weiss temperatures (S + 1)/S times as large as these classical ones.", "With a U the couplings and magnons may still be too strong. Classical spins order too low, which can hide that in the temperature.", "The remaining notes are on the crystal's structure and ground state.", "With spin–orbit coupling a gap in r²SCAN+U is usually too narrow, so it needn't be nearer the real one than the gap without.", "r²SCAN+U can choose the wrong magnetic order, or give one to a crystal that really has none."], "caution": "Some of these results are doubtful; see the notes after them.", "values": {"neel_temperature_K": null}, "structure": {"cell": {"a": 5.094, "c": 9.814}, "sites": [["Cd", "2b", 0, 0, 0], ["Co", "2c", "1/3", "2/3", 0.25], ["Pu", "2d", "2/3", "1/3", 0.25], ["O", "12i", 0.0144, 0.3652, 0.1409]], "relaxed_in": "r²SCAN+U (U = 2.3 eV on Co and 1 eV on Pu)", "starting_structure": "a calculated one from the Alexandria database"}, "ground_state": {"method": "r²SCAN+U", "program": "dft", "energy_above_hull_meV_per_atom": 122, "magnetic_order": "antiferromagnetic", "kind_of_order_is_decided_in_this_method": false}, "notes_on_the_results": {"notes": ["Because of the f moments of Pu, none of the figures below is given as a value.", "They are fitted to E = −Σ J e·e over pairs of unit vectors, so a positive J favours parallel spins. There are 3 couplings, out to 7.7 Å, which take in those of longer bonds. Of the couplings, 1 is too small to tell from none, and taken as none. The fit misses the energies by 0.00 meV per spin, where those energies span 1.1 meV per spin. The spins are Pu 1.0 μB, as their shares of the net moment when all are parallel. Spin–orbit coupling is left out, and the functional describes the f moments of Pu badly, so what follows may be far from the truth.", "The chief couplings in meV, each with the first atom's number of such neighbours and how their spins lie: Pu–Pu +0.23 (6 at 5.09 Å, parallel), −0.06 (6 at 5.72 Å, opposed).", "All of one atom's couplings add up to: Pu +1.71 meV. In such a sum each counts as positive where it favours this order. In the model, parallel spins lie 0.33 meV per spin above this order, with the structure held.", "In the model this order is stable against every small turn, so no spiral, canting or other order lies lower.", "In a classical Monte Carlo (UppASD) it orders at 4.9 K, against 6.6 K in mean field. The Curie–Weiss temperature is +4.0 K for these classical spins.", "Magnons, by UppASD's linear spin-wave theory without anisotropy: their band is 4.8 meV wide, and long waves travel at 0.77 km/s in the fastest direction and 0.50 in the slowest.", "The remaining notes are on the crystal's structure and ground state.", "The ground state's moments on plutonium are the spins alone, without the orbital moments that spin–orbit coupling brings. The real moments on plutonium, and their order, may be quite different, or they may vanish.", "The magnetic order is undecided, since the lowest states are too close to rank with confidence.", "The gap depends on the order: in r²SCAN+U and on the same k-points, another state, with a net moment of 1.0 μB per formula unit, has a gap that is 0.06 eV narrower."]}, "run_times": {"this_property": ["r²SCAN+U single point, 2 runs (18 atoms, 48 k-points, spin-polarised): 31 to 50 s each on 4 vCPUs (Intel Xeon).", "r²SCAN+U single point, 8 runs (36 atoms, spin-polarised): from 21 s to 2.8 min (both of those: 24 k-points) on 16 vCPUs, summing to 10 min.", "UppASD, classical Heisenberg Monte Carlo temperature scan with the model's ground state and spin waves (2 spins and 12 couplings per cell, supercells of some thousands of spins): 19 s on 16 vCPUs (Intel Xeon).", "Together these used 2.9 vCPU-hours."]}}